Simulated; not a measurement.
{"formula": "K2LaPmTe4", "space_group": "P2/m", "property": "effective masses", "method": {"name": "r²SCAN+rVV10 without spin–orbit coupling or phonons, as the bare bands' conductivity masses, averaged over each edge's carriers at 300 K", "program": "Our DFT code and BoltzTraP2 26.3.1", "known_error": "We have no test with 4f electrons in the core, and in our tests against HSE06 with spin–orbit coupling, r²SCAN's mean masses were 8% off for the electrons of 12 semiconductors and 13% off for the holes of nine, which were mostly too light."}, "notes": ["A carrier's mass is the harmonic mean over directions.", "The distance to the next band is the least at one k-point, among the states within 0.1 eV of the edge.", "Spin–orbit coupling on its heavy atoms can change the masses markedly.", "Real 4f levels, which are left out, can lie within the gap, and then take the place of a band edge.", "Coordinates of k are in the reciprocal axes of the conventional cell.", "The remaining notes are on the crystal's structure and ground state.", "Pm is calculated as trivalent, with its 4f electrons held in the core, so their moment and levels are left out. Its PAW file is pslibrary's, regenerated with an added f projector that was set by agreement with VASP.", "The gap in r²SCAN+rVV10 is typically 20 to 30% too narrow, by our tests.", "With spin–orbit coupling a gap in r²SCAN+rVV10 is usually too narrow, so it needn't be nearer the real one than the gap without.", "The ground state's values with spin–orbit coupling are our DFT code's without it, plus the changes that VASP finds in r²SCAN, since our DFT code can't add it with our PAW files that hold 4f electrons in the core."], "caution": "The crystal's structure or ground state is in some doubt; see the notes after the results.", "values": {"electron_mass_mₑ": 0.57, "electron_masses_by_direction_mₑ": {"at 7° from a": 0.5, "along b": 0.51, "at 7° from the normal to the ab plane": 0.75}, "electron_density_of_states_mass_mₑ": 0.92, "effective_density_of_conduction_states_at_300_K_per_cm3": 2.2e+19, "conduction_bottom_at": "zone-boundary point k = (0.5, 0.5, −0.5)", "distance_to_the_next_conduction_band_eV": 0.03, "hole_mass_mₑ": 0.66, "hole_masses_by_direction_mₑ": {"along a": 0.49, "along b": 0.49, "normal to the ab plane": 2.2}, "hole_density_of_states_mass_mₑ": 1.1, "effective_density_of_valence_states_at_300_K_per_cm3": 3.1e+19, "valence_top_at": "Γ", "distance_to_the_next_valence_band_eV": 0.0}, "structure": {"cell": {"a": 8.004, "b": 4.619, "c": 8.522, "beta": 108.22}, "sites": [["K", "1a", 0, 0, 0], ["K", "1e", 0.5, 0.5, 0], ["La", "1f", 0, 0.5, 0.5], ["Pm", "1g", 0.5, 0, 0.5], ["Te", "2m", 0.2452, 0, 0.72], ["Te", "2n", 0.2658, 0.5, 0.2824]], "relaxed_in": "r²SCAN+rVV10", "starting_structure": "a calculated one from the Alexandria database"}, "ground_state": {"method": "r²SCAN+rVV10", "program": "our DFT code", "energy_above_hull_meV_per_atom": 1, "magnetic_order_without_4f_moments": "none"}, "notes_on_the_results": {"notes": ["Two bands meet at the valence top, to within 5 meV.", "The remaining notes are on the crystal's structure and ground state.", "The ground state's band edges weren't searched for again with spin–orbit coupling, so its gap with that may be too wide."]}, "run_times": {"this_property": ["Our DFT code, r²SCAN+rVV10 single point with band energies (8 atoms, 32 k-points, bands at 52 k-points): 16 s on 4 vCPUs (Intel Xeon).", "Our DFT code, r²SCAN+rVV10 single point with band energies, 5 runs (8 atoms, 32 k-points): from 11 s (bands at 286 k-points) to 25 s (bands at 320 k-points) on 16 vCPUs (Intel Xeon), summing to 92 s.", "BoltzTraP2, band interpolation and Boltzmann transport (8 atoms, 6 bands, 825 irreducible k-points): 23 s on 4 vCPUs (AMD EPYC).", "Together these used 27 vCPU-minutes."]}}